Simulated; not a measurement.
{"formula": "ScCr2GeS6", "space_group": "R3", "property": "magnetocrystalline anisotropy and orbital moments", "method": {"name": "r²SCAN with spin–orbit coupling, in the projected form, by second variation, summed by tetrahedra, without the spins' canting", "program": "dft", "known_error": "On 20 ferromagnetic metals in our tests, given their measured structures and orders, it had the measured easy direction for 16 and the anisotropy constant within a factor of two for 10, but another order can reverse its sign. r²SCAN has no unique form for spins that can tilt. On 60 random magnets with small cells, in the DFT code but with smearing, older PAW data and coarser k-meshes, the spin–orbit part in its multicollinear form, which we trust less, differed from the projected form's by a median of 21%, and had the other sign for 6."}, "notes": ["The anisotropy is for 0 K, and includes the dipolar energy. We haven't tested the orbital moments against measurements.", "An element's sites are numbered as they come in the structure.", "The remaining notes are on the crystal's structure and ground state.", "Without a U, r²SCAN can turn an insulating sulfide or selenide with moments into a metal, as r²SCAN did GaV₄S₈ in our tests, though most such metals had no gap in HSE06 either.", "r²SCAN can give a metal moments that are too large, or that the real one lacks, and can choose the wrong order."], "caution": "Some of these results are doubtful; see the notes after them.", "structure": {"cell": {"a": 6.211, "c": 16.659}, "sites": [["Sc", "3a", 0, 0, 0], ["Cr", "3a", 0, 0, 0.1944], ["Cr", "3a", 0, 0, 0.697], ["Ge", "3a", 0, 0, 0.5017], ["S", "9b", 0.0353, 0.3487, 0.7696], ["S", "9b", 0.044, 0.6922, 0.2666]], "relaxed_in": "r²SCAN", "starting_structure": "a calculated one from the Alexandria database"}, "values": {"anisotropy_constant_MJ_per_m3": -0.0027, "anisotropy_energy_meV_per_magnetic_atom": -0.0016, "easy_plane_at_right_angles_to": "c", "direction_is_clear_of_the_k_point_error": false, "spin_magnetisation_T": 0.32, "orbital_moments_μB": {"spins along c": {"Cr1": -0.016, "Cr2": -0.017}, "spins along a": {"Cr1": -0.016, "Cr2": -0.016}}}, "ground_state": {"method": "r²SCAN", "program": "dft", "energy_above_hull_meV_per_atom": 116, "magnetic_order": "ferromagnetic"}, "notes_on_the_results": {"notes": ["Spin–orbit coupling is added to the collinear state by second variation. In r²SCAN the spin moments within atomic spheres are Cr1 2.64, Cr2 2.69, Ge −0.10, S1 −0.09, S2 −0.08 μB.", "The spins come out lying in the plane at right angles to c. Along c they cost 0.0016 meV per magnetic atom more, so K = −0.0027 MJ/m³, to within about 0.0119 from the k-points and how they are summed. K is too near its error, so which direction is easier isn't settled.", "In meV per magnetic atom, the energy along a less that along c is made of −0.0030 from spin–orbit coupling in second variation with smearing, +0.0000 from removing the smearing and +0.0013 from the dipolar fields between the atoms (without a sample's shape). Half the change in each element's spin–orbit energy is Sc +0.0004, Cr −0.0014, Ge −0.0015, S −0.0005. That splits what two elements cause together equally between them, and would add up to the first part if second order were exact.", "Orbital moments are means over a site's atoms, projected on orthogonalised (Löwdin) atomic orbitals, in second variation, and positive where parallel to the atom's spin.", "The anisotropy field 2|K|/M would be 0.0209 T, but no field, magnetic hardness or energy product is given as a value, since K's sign isn't settled.", "The dipolar part is summed over the spin density of the run without spin–orbit coupling. It leaves out each atom's field on itself, taking an atom to be all the points that lie nearest to it. With touching spheres as the atoms, it would be +0.0017 meV per magnetic atom, in place of +0.0013.", "In its projected form, r²SCAN sees the spin density only along the direction that is being tested, so a tilt of the spins away from that direction has no exchange field. Symmetry lets the spins cant when they lie along some of these directions. The projected form leaves out the energy of that canting, which can exceed the whole anisotropy, and reverse its sign.", "The finest k-mesh has 1,728 points. The directions' energies are summed on it by tetrahedra, which have no smearing but converge more slowly with the k-mesh. The density, the spin and orbital moments and the elements' shares have a Gaussian smearing of 0.1 eV. The PAW data and the cutoff, of 528 eV, are the defaults of the DFT code."]}, "run_times": {"this_property": ["r²SCAN single point (10 atoms, 6×6×6 k-mesh, spin-polarised): 56 s on 4 vCPUs (Intel Xeon).", "NumPy and SciPy, dipolar sum over the spin density: 12 s on 4 vCPUs (Intel Xeon).", "r²SCAN single point with force-theorem magnetic anisotropy, continued from the converged state (10 atoms, 6×6×6 k-mesh, 12×12×12 k-mesh for the non-self-consistent bands, spin-polarised): 7.9 min on 4 vCPUs (Intel Xeon).", "Together these used 36 vCPU-minutes."]}}